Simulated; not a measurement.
{"formula": "YNbO4", "space_group": "I4_1/a", "property": "point defect", "of": {"defect": "Ho on Y's site"}, "method": {"name": "HSE06 supercell at one k-point, with the atoms held where r²SCAN left them after a search in PBEsol, and corrected for its size, with the 4f electrons of Ho held in the core, as many as Ho³⁺ has", "program": "VASP 6.6.1, with our DFT code for the band gap and the permittivities, and pydefect 0.10.1 for the correction", "known_error": "This sort of defect wasn't checked systematically, but donors' levels deeper than 0.1 eV were 0.3 eV from measured ones on average, and anion vacancies' 0.5 eV; any level at which the 4f shell of Ho gains or loses an electron is missing, and so is any charge that needs one."}, "notes": ["Charges from +2 to −2 were calculated, in a supercell of 60 atoms whose images lie 9.9 Å apart. There, at one mean-value k-point, away from Γ, VASP relaxed 15 defect structures with PBEsol, and then, with r²SCAN, the best at each charge that the defect held. A relaxation stops, often at its first step in the second functional, once it is predicted to gain under 4 meV more in the first or 8 meV in the second, and that gain is counted. One that runs out of steps may have up to 50 meV left. The size correction (after Kumagai and Oba) uses a static permittivity of 14 to 21 by axis.", "The 4f electrons of Ho are held in the core, so any band edge, level or trapping that they would bring is left out.", "An electron that might trap itself beside it wasn't sought. This Ho has no valence electron left to give once the defect's charge is 0, so at +2 the further holes are on the host's atoms, some of which may have formed a new bond. Only the nearest neighbours are listed, so longer bonds may be left out.", "In such a compound of Nb, HSE06's gap may be too wide as well as too narrow, and the levels' depths err with it.", "The remaining notes are on the crystal's structure and ground state.", "A measured crystal that otherwise matches it is reported with a distortion to a lower symmetry, which the calculated one lacks.", "In a wide-gap oxide of Ti, V, Nb, Ta, Mo or W, the gap in r²SCAN is typically 0 to 15% below the measured edge of absorption, by our tests."], "caution": "Some of these results are doubtful; see the notes after them.", "values": {"host_band_gap_eV": 5.46, "stable_charges": null, "transition_levels": [{"charges": "+2/0", "above_valence_band_eV": null, "below_conduction_band_eV": null}]}, "structure": {"origin_choice": 2, "cell": {"a": 5.198, "c": 10.983}, "sites": [["Y", "4a", 0, 0.25, 0.125], ["Nb", "4b", 0, 0.25, 0.625], ["O", "16f", 0.1774, 0, 0.2853]], "relaxed_in": "r²SCAN", "starting_structure": "a calculated one from the Materials Project"}, "ground_state": {"method": "r²SCAN", "program": "our DFT code", "energy_above_hull_meV_per_atom": 0, "magnetic_order": "none"}, "notes_on_the_results": {"notes": ["VASP then ran HSE06 on three of the defect's structures and on the perfect cell, with the atoms held. Those are the states that were stable in r²SCAN or might become so, and the hybrid hasn't tested any other charge. The valence-band top is the perfect cell's highest level, moved by r²SCAN's step from its k-point to the true top, and the gap of 5.5 eV is HSE06's by our DFT code.", "The study in r²SCAN has these doubts. At a charge of +2, but for the move of the valence-band top to HSE06's, holes are bound hardly more deeply than in the perfect crystal, if at all, and may lie on the host. So that charge isn't counted. The charge +1 misses being stable by 0.21 eV. But its hole is taken to move with the valence-band top from r²SCAN to HSE06, which adds 0.71 eV, while those at +2 aren't, in much the same structure. So it may be stable, and its energy and levels aren't settled. Whether a charge more positive than 0 is stable isn't known, since that turns on an energy that this method can't give. The hybrid ran only on its structures, so a level beside a charge of +2 isn't settled here either.", "As the Fermi level rises through the gap, the defect's charge seems to go from +2 to 0. (+2/0) isn't settled, and came out 0.76 eV above the valence-band top and 4.70 eV below the conduction-band bottom. It takes more than one electron at once (negative U), and there the charge +1 lies 0.46 eV higher. No negative state was found to be stable in the gap.", "Counting from the valence-band top, the study from r²SCAN's energies, in the same gap, has (+2/0) at 0.66 eV. Not all of that study's levels are settled.", "At a charge of 0, it has 8 O at 2.32 to 2.36 Å, where Y had 8 O at 2.34 to 2.37 Å. At a charge of +2, it has 8 O at 2.22 to 2.47 Å, where Y had 8 O at 2.34 to 2.37 Å, and one O atom has moved 1.1 Å off its site.", "At a charge of +2, HSE06 leaves a force of 1.3 eV/Å, net of any in the perfect cell, on an atom, so that state might gain up to some tenths of an eV by relaxing.", "Another form of this crystal is 3 meV per atom lower, so this one may be unstable to a distortion that this supercell can't hold."]}, "run_times": {"this_property": ["Our DFT code, r²SCAN single point (12 atoms, 75 k-points): 5 s on 4 vCPUs (AMD EPYC).", "Our DFT code, HSE06 single point with band energies (12 atoms, 32 k-points, bands at 3 k-points): 29 s on 16 vCPUs (AMD EPYC).", "Our DFT code, r²SCAN single point with band energies (12 atoms, 128 k-points, bands at 4 k-points): 8 s on 4 vCPUs (AMD EPYC).", "Our DFT code, r²SCAN DFPT Γ-point phonons, permittivity and Born charges with their ground state (12 atoms, 75 k-points, further k-points of its own for the field's response): 14 s on 16 vCPUs (AMD EPYC).", "pydefect, finite-size charge corrections, 21 runs: 2 to 4 s each on 4 vCPUs, summing to 52 s.", "Its runs, timed or not, include those on the perfect crystal, and the semilocal search for the defect's structures."]}}